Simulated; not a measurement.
{"formula": "C13H8N2OTe", "space_group": "C2", "property": "refractive index and optical absorption", "method": {"name": "r²SCAN+rVV10 by independent particles, moved to HSE06's gap, without excitons, local fields, phonons or spin–orbit coupling", "program": "dft", "known_error": "In our tests on three crystals of molecules or rare-gas atoms the refractive index was 6 to 9% too high, partly because their relaxed cells are denser than the measured ones."}, "notes": ["Local fields, which are strong in a molecule or a molecular ion, would lower the index most along its bonds, and can halve the birefringence, though they hardly changed a carbonate's. If p, d or f levels of Te form a band edge, spin–orbit coupling mixes them, which can brighten a weak or forbidden transition, though not one that parity forbids, and can shrink the spread between polarisations.", "The onsets rest on HSE06's gap, which is too narrow in such crystals, and leave out excitons, which lower a real edge and so take back much of that error, or reverse it. In our two tests, that gap lay 0.3 and 0.4 eV above the measured edge of absorption.", "Coordinates of k are in the reciprocal axes of the conventional cell."], "caution": "Some of these results are doubtful; see the notes after them.", "values": {"refractive_index_at_long_wavelengths": 2.12, "electronic_permittivity": 4.49, "refractive_index_at_589_nm": 2.57, "refractive_index_at_589_nm_by_polarisation": {"at 32° from c": 1.77, "along b": 2.46, "at 37° from a": 3.25}, "birefringence_at_long_wavelengths": 0.787, "birefringence_at_589_nm": 1.486, "abbe_number": null, "onset_of_direct_absorption_at_1_per_μm_eV": 2.07, "onset_above_band_gap_eV": 0.08, "onset_of_direct_absorption_at_10_per_μm_eV": 2.35, "direct_absorption_at_589_nm_per_μm": 1.6, "efficiency_of_an_ideal_solar_cell_0.5_μm_thick_by_direct_absorption_percent": 20.3}, "structure": {"cell": {"a": 10.469, "b": 7.624, "c": 13.897, "beta": 95.77}, "sites": [["C", "4c", 0.0331, 0, 0.1706], ["C", "4c", 0.0349, 0.3736, 0.1763], ["C", "4c", 0.0645, 0.2862, 0.8828], ["C", "4c", 0.0671, 0.0938, 0.8845], ["C", "4c", 0.1198, 0.7643, 0.4061], ["C", "4c", 0.1189, 0.6074, 0.3551], ["C", "4c", 0.1279, 0.0897, 0.2235], ["C", "4c", 0.1285, 0.2774, 0.2288], ["C", "4c", 0.1502, 0.279, 0.5918], ["C", "4c", 0.1505, 0.1216, 0.6417], ["C", "4c", 0.2339, 0.5339, 0.3309], ["C", "4c", 0.2349, 0.8506, 0.4327], ["C", "4c", 0.2418, 0.3587, 0.2845], ["H", "4c", 0.0315, 0.8579, 0.1699], ["H", "4c", 0.036, 0.5157, 0.1762], ["H", "4c", 0.0293, 0.819, 0.4228], ["H", "4c", 0.028, 0.543, 0.3353], ["H", "4c", 0.0604, 0.3466, 0.5721], ["H", "4c", 0.0618, 0.064, 0.6605], ["H", "4c", 0.2064, 0.0206, 0.2637], ["H", "4c", 0.2353, 0.9743, 0.4713], ["O", "4c", 0.1565, 0.7772, 0.7068], ["N", "4c", 0.1554, 0.3699, 0.9371], ["N", "4c", 0.1619, 0.0195, 0.9392], ["Te", "4c", 0.2232, 0.7013, 0.9911]], "relaxed_in": "r²SCAN+rVV10", "starting_structure": "a measured one from the Crystallography Open Database"}, "ground_state": {"method": "r²SCAN+rVV10", "program": "dft", "energy_above_hull_meV_per_atom": 287, "magnetic_order": "none"}, "notes_on_the_results": {"notes": ["Every transition is moved up by 0.47 eV, which makes the least direct gap 2.01 eV, as in HSE06. The band gap in HSE06 is 1.98 eV, and without phonons nothing is absorbed between the two.", "The transition across r²SCAN+rVV10's least direct gap, at the zone-boundary point k = (1, 0, 0), is forbidden or nearly so: its Kane energy 2|p|²/m is under 0.01 eV. The first transition at that point whose mean Kane energy is 1 eV or more lies 0.76 eV higher.", "Some polarisation reaches 1 per μm at 2.04 eV, and at 2.44 eV all of them do, a spread of 0.40 eV. The first polarisation lies along b and the last at 36° from c, 90° apart.", "Up to 9 eV, the mean ε₂, smoothed by 0.1 eV, has 5 peaks, of which the lowest in energy and the most prominent are 5.3 at 2.7 eV, 3.3 at 4.8 eV, 6.0 at 5.9 eV and 2.5 at 7.9 eV.", "Light of 589 nm lies above the direct gap, so the index there is the real part of a complex one, which we haven't tested and which can change fast with the wavelength. The mean index rises by 0.3785 from 656 to 486 nm, for an Abbe number of 4.1, which doesn't count, since the crystal absorbs at or near those wavelengths.", "Sunlight (AM1.5G) offers 14.9 mA/cm² above the band gap of 1.98 eV, of which a film 500 nm thick on a mirror, with no reflection at its front, absorbs 13.1. With only the radiative loss of a perfect absorber with that gap, a film's efficiency would be 20.3%.", "The remaining notes are on the crystal's structure and ground state.", "Its volume ends 5% smaller than in the measured structure from which it began. The calculation leaves out thermal and zero-point expansion.", "In our tests on crystals of molecules, so narrow a gap in r²SCAN+rVV10 was typically 25 to 40% narrower than HSE06's, which may itself be too narrow."]}, "run_times": {"this_property": ["HSE06 single point with band energies (50 atoms, 30 k-points, bands at 5 k-points): 2.4 min on 32 vCPUs (Intel Xeon).", "r²SCAN+rVV10 single point with independent-particle optics (50 atoms, 30 k-points, 221 bands, k·p interpolation between the k-points): 73 s on 16 vCPUs (Intel Xeon).", "r²SCAN+rVV10 single point with independent-particle optics (50 atoms, 30 k-points, 1 k-point for the optics, 67 empty bands): 53 s on 16 vCPUs (Intel Xeon).", "Together these used 1.8 vCPU-hours."]}}